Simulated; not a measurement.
{"material": "amorphous Al₀.₇Y₀.₃O₁.₀₉N₀.₂₇ on GaN", "family": "amorphous insulators on GaN and silicon carbide", "design": {"channel": "GaN", "host": "Al", "guest": "Y", "share": 0.3, "nitrogen": 0.2}, "what": "one periodic stack of amorphous Al₀.₇Y₀.₃O₁.₀₉N₀.₂₇ and GaN(0001), with two interfaces", "formula": "Al37Ga120Y16H18N137O63", "method": "Quenched from the melt with the learned potential PET-MAD, and partly relaxed in r²SCAN with the channel's inner planes held. The barriers use this stack's line-up, HSE06 edges for the channel, and dielectric-dependent PBE0 edges for the vibrating glass. The channel is two mirrored halves, whose backs are capped with hydrogen and face each other across a gap.", "check_against_measurements": {"summary": "Barriers for holes were compared with 18 photoemission values from three groups, mostly of simple oxides on GaN. A change of insulator within one group's values was 0.63 eV off, against 1.03 eV for predicting no change, but among the metal oxides alone it was hardly better than predicting no change. Barriers for electrons failed the same check (1.6 eV off, no better than no change), and oxynitrides, the interface's own dipole and the other properties are unchecked.", "properties": {"barrier for holes": {"bar": "missed, with an error in a change of 0.63 eV, where 0.5 was allowed and predicting no change gives 1.03", "least_change_taken_as_resolved": "0.65 eV"}}, "failed": {"barrier for electrons": "an error in a change of 1.63 eV, against a bar of 0.50 and 1.60 for predicting no change"}}, "known_limit": "Against 12 measured cases on GaN and SiC, ten of this method's conduction edges were within about 0.8 eV, as often high as low. MgO's was about 3 eV too low, and that of an oxide of Al and Ti 1.5 eV too high. So a change in the barrier for electrons between insulators was no better than predicting none.", "caveats": ["By our own rule, a cell is partly crystallised if its cations' strongest Bragg peak is over half a perfect crystal's. Glassy ones have 0.15 to 0.4 of it, and some lie between.", "The hybrid's gaps of these glasses can miss those of real films by about 2 eV either way. Silica's is 9.9 eV against a measured 8.9 (Afanas'ev and Stesmans, 2000), and MgO's barriers on GaN are 2.3 eV for holes and 0.1 for electrons, against a measured 1.2 and 2.8 (Supardan and colleagues, 2019)."], "against_photoemission": "This very pair wasn't compared. In the check's Al₂O₃ on GaN, the insulator's conduction edge over the channel's valence edge is 0.13 eV above the median of 3 series of measurements (whose values span 0.8 eV), and the barrier for holes is within 0.1 eV of the median of 2 series of measurements (whose values span 0.8 eV). Nitrogen moves the valence edge, and this design may miss by another amount.", "quench_ps": 13.8, "partly_crystallised": false, "strongest_bragg_peak_of_the_cations": 0.17, "barriers_ev": {"electrons": 1.293, "holes": 0.81}, "r2scan_gap_at_one_k_point_ev": 1.835, "largest_force_left_ev_angstrom": 0.056, "structure_from_learned_potential": {"lattice_angstrom": [[9.567, 5.524, 0.0], [-9.567, 5.524, 0.0], [0.0, 0.0, 46.725]], "sites_fractional": [["Ga", 0.0012, 0.5027, 0.5993], ["Ga", 0.1649, 0.8342, 0.5978], ["Ga", 0.9991, 0.002, 0.5974], ["Ga", 0.167, 0.3387, 0.6004], ["Ga", 0.3371, 0.6743, 0.6071], ["Ga", 0.3356, 0.1677, 0.5994], ["Ga", 0.4989, 0.4993, 0.6008], ["Ga", 0.6648, 0.8352, 0.6011], ["Ga", 0.4977, 0.9994, 0.5987], ["Ga", 0.6647, 0.3292, 0.6015], ["Ga", 0.8304, 0.6673, 0.6003], ["Ga", 0.8322, 0.1683, 0.5989], ["N", 0.1703, 0.6676, 0.5874], ["N", 0.3326, 0.0016, 0.5851], ["N", 0.1692, 0.1707, 0.5863], ["N", 0.3344, 0.5067, 0.5886], ["N", 0.4984, 0.8327, 0.5873], ["N", 0.5021, 0.3344, 0.5866], ["N", 0.6646, 0.668, 0.5874], ["N", 0.8309, 0.0009, 0.5858], ["N", 0.6651, 0.1666, 0.5863], ["N", 0.8303, 0.4989, 0.587], ["N", 0.9958, 0.8325, 0.5861], ["N", 0.9992, 0.3348, 0.5866], ["Ga", 0.1687, 0.6665, 0.5455], ["Ga", 0.3335, 0.0006, 0.544], ["Ga", 0.1677, 0.1679, 0.5446], ["Ga", 0.3338, 0.5022, 0.5461], ["Ga", 0.4989, 0.8319, 0.5456], ["Ga", 0.5007, 0.3338, 0.545], ["Ga", 0.6663, 0.6669, 0.5453], ["Ga", 0.8321, 0.9996, 0.5444], ["Ga", 0.6663, 0.167, 0.5446], ["Ga", 0.8326, 0.4995, 0.5452], ["Ga", 0.9991, 0.8326, 0.5443], ["Ga", 0.0002, 0.3335, 0.5447], ["N", 0.0, 0.5, 0.5312], ["N", 0.1667, 0.8333, 0.5312], ["N", 0.0, 0.0, 0.5312], ["N", 0.1667, 0.3333, 0.5312], ["N", 0.3333, 0.6667, 0.5312], ["N", 0.3333, 0.1667, 0.5312], ["N", 0.5, 0.5, 0.5312], ["N", 0.6667, 0.8333, 0.5312], ["N", 0.5, 0.0, 0.5312], ["N", 0.6667, 0.3333, 0.5312], ["N", 0.8333, 0.6667, 0.5312], ["N", 0.8333, 0.1667, 0.5312], ["Ga", 0.0, 0.5, 0.4893], ["Ga", 0.1667, 0.8333, 0.4893], ["Ga", 0.0, 0.0, 0.4893], ["Ga", 0.1667, 0.3333, 0.4893], ["Ga", 0.3333, 0.6667, 0.4893], ["Ga", 0.3333, 0.1667, 0.4893], ["Ga", 0.5, 0.5, 0.4893], ["Ga", 0.6667, 0.8333, 0.4893], ["Ga", 0.5, 0.0, 0.4893], ["Ga", 0.6667, 0.3333, 0.4893], ["Ga", 0.8333, 0.6667, 0.4893], ["Ga", 0.8333, 0.1667, 0.4893], ["N", 0.1667, 0.6667, 0.4756], ["N", 0.3333, 1.0, 0.4756], ["N", 0.1667, 0.1667, 0.4756], ["N", 0.3333, 0.5, 0.4756], ["N", 0.5, 0.8333, 0.4756], ["N", 0.5, 0.3333, 0.4756], ["N", 0.6667, 0.6667, 0.4756], ["N", 0.8333, 1.0, 0.4756], ["N", 0.6667, 0.1667, 0.4756], ["N", 0.8333, 0.5, 0.4756], ["N", 0.0, 0.8333, 0.4756], ["N", 1.0, 0.3333, 0.4756], ["Ga", 0.1667, 0.6667, 0.4337], ["Ga", 0.3333, 1.0, 0.4337], ["Ga", 0.1667, 0.1667, 0.4337], ["Ga", 0.3333, 0.5, 0.4337], ["Ga", 0.5, 0.8333, 0.4337], ["Ga", 0.5, 0.3333, 0.4337], ["Ga", 0.6667, 0.6667, 0.4337], ["Ga", 0.8333, 1.0, 0.4337], ["Ga", 0.6667, 0.1667, 0.4337], ["Ga", 0.8333, 0.5, 0.4337], ["Ga", 0.0, 0.8333, 0.4337], ["Ga", 1.0, 0.3333, 0.4337], ["N", 0.0, 0.5, 0.42], ["N", 0.1667, 0.8333, 0.42], ["N", 0.0, 0.0, 0.42], ["N", 0.1667, 0.3333, 0.42], ["N", 0.3333, 0.6667, 0.42], ["N", 0.3333, 0.1667, 0.42], ["N", 0.5, 0.5, 0.42], ["N", 0.6667, 0.8333, 0.42], ["N", 0.5, 0.0, 0.42], ["N", 0.6667, 0.3333, 0.42], ["N", 0.8333, 0.6667, 0.42], ["N", 0.8333, 0.1667, 0.42], ["Ga", 0.0, 0.5, 0.3781], ["Ga", 0.1667, 0.8333, 0.3781], ["Ga", 0.0, 0.0, 0.3781], ["Ga", 0.1667, 0.3333, 0.3781], ["Ga", 0.3333, 0.6667, 0.3781], ["Ga", 0.3333, 0.1667, 0.3781], ["Ga", 0.5, 0.5, 0.3781], ["Ga", 0.6667, 0.8333, 0.3781], ["Ga", 0.5, 0.0, 0.3781], ["Ga", 0.6667, 0.3333, 0.3781], ["Ga", 0.8333, 0.6667, 0.3781], ["Ga", 0.8333, 0.1667, 0.3781], ["N", 0.1667, 0.6667, 0.3644], ["N", 0.3333, 1.0, 0.3644], ["N", 0.1667, 0.1667, 0.3644], ["N", 0.3333, 0.5, 0.3644], ["N", 0.5, 0.8333, 0.3644], ["N", 0.5, 0.3333, 0.3644], ["N", 0.6667, 0.6667, 0.3644], ["N", 0.8333, 1.0, 0.3644], ["N", 0.6667, 0.1667, 0.3644], ["N", 0.8333, 0.5, 0.3644], ["N", 0.0, 0.8333, 0.3644], ["N", 1.0, 0.3333, 0.3644], ["H", 0.3333, 1.0, 0.3426], ["H", 0.1667, 0.1667, 0.3426], ["H", 0.3333, 0.5, 0.3426], ["H", 0.5, 0.8333, 0.3426], ["H", 0.6667, 0.6667, 0.3426], ["H", 0.6667, 0.1667, 0.3426], ["H", 0.8333, 0.5, 0.3426], ["H", 0.0, 0.8333, 0.3426], ["H", 1.0, 0.3333, 0.3426], ["Ga", 0.0086, 0.5049, 0.9995], ["Ga", 0.1698, 0.8334, 0.9968], ["Ga", 0.0107, 0.0004, 0.9965], ["Ga", 0.1755, 0.335, 0.9977], ["Ga", 0.3429, 0.6733, 0.9992], ["Ga", 0.3382, 0.1685, 0.0022], ["Ga", 0.5059, 0.5047, 0.998], ["Ga", 0.6701, 0.8368, 0.9978], ["Ga", 0.5045, 0.0016, 0.0], ["Ga", 0.6726, 0.3377, 0.0035], ["Ga", 0.8334, 0.6659, 0.9997], ["Ga", 0.8369, 0.1684, 0.0075], ["N", 0.1744, 0.672, 0.0137], ["N", 0.3337, 0.9986, 0.0134], ["N", 0.1702, 0.1685, 0.0134], ["N", 0.3369, 0.5014, 0.0127], ["N", 0.508, 0.838, 0.0145], ["N", 0.5041, 0.3381, 0.0141], ["N", 0.67, 0.6711, 0.0134], ["N", 0.8417, 0.0018, 0.0124], ["N", 0.6711, 0.1696, 0.0157], ["N", 0.8396, 0.5033, 0.0147], ["N", 0.0031, 0.8325, 0.0121], ["N", 0.008, 0.3348, 0.0129], ["Ga", 0.1684, 0.6685, 0.055], ["Ga", 0.3324, 0.9984, 0.0552], ["Ga", 0.1663, 0.1668, 0.0551], ["Ga", 0.3341, 0.5005, 0.0547], ["Ga", 0.5009, 0.8334, 0.0554], ["Ga", 0.5, 0.3348, 0.0559], ["Ga", 0.6668, 0.667, 0.055], ["Ga", 0.8341, 0.9973, 0.0555], ["Ga", 0.6654, 0.1663, 0.0572], ["Ga", 0.835, 0.5015, 0.0559], ["Ga", 0.0011, 0.8331, 0.0544], ["Ga", 0.0034, 0.3359, 0.0559], ["N", 0.0, 0.5, 0.0693], ["N", 0.1667, 0.8333, 0.0693], ["N", 0.0, 0.0, 0.0693], ["N", 0.1667, 0.3333, 0.0693], ["N", 0.3333, 0.6667, 0.0693], ["N", 0.3333, 0.1667, 0.0693], ["N", 0.5, 0.5, 0.0693], ["N", 0.6667, 0.8333, 0.0693], ["N", 0.5, 0.0, 0.0693], ["N", 0.6667, 0.3333, 0.0693], ["N", 0.8333, 0.6667, 0.0693], ["N", 0.8333, 0.1667, 0.0693], ["Ga", 0.0, 0.5, 0.1112], ["Ga", 0.1667, 0.8333, 0.1112], ["Ga", 0.0, 0.0, 0.1112], ["Ga", 0.1667, 0.3333, 0.1112], ["Ga", 0.3333, 0.6667, 0.1112], ["Ga", 0.3333, 0.1667, 0.1112], ["Ga", 0.5, 0.5, 0.1112], ["Ga", 0.6667, 0.8333, 0.1112], ["Ga", 0.5, 0.0, 0.1112], ["Ga", 0.6667, 0.3333, 0.1112], ["Ga", 0.8333, 0.6667, 0.1112], ["Ga", 0.8333, 0.1667, 0.1112], ["N", 0.1667, 0.6667, 0.1249], ["N", 0.3333, 1.0, 0.1249], ["N", 0.1667, 0.1667, 0.1249], ["N", 0.3333, 0.5, 0.1249], ["N", 0.5, 0.8333, 0.1249], ["N", 0.5, 0.3333, 0.1249], ["N", 0.6667, 0.6667, 0.1249], ["N", 0.8333, 1.0, 0.1249], ["N", 0.6667, 0.1667, 0.1249], ["N", 0.8333, 0.5, 0.1249], ["N", 0.0, 0.8333, 0.1249], ["N", 1.0, 0.3333, 0.1249], ["Ga", 0.1667, 0.6667, 0.1668], ["Ga", 0.3333, 1.0, 0.1668], ["Ga", 0.1667, 0.1667, 0.1668], ["Ga", 0.3333, 0.5, 0.1668], ["Ga", 0.5, 0.8333, 0.1668], ["Ga", 0.5, 0.3333, 0.1668], ["Ga", 0.6667, 0.6667, 0.1668], ["Ga", 0.8333, 1.0, 0.1668], ["Ga", 0.6667, 0.1667, 0.1668], ["Ga", 0.8333, 0.5, 0.1668], ["Ga", 0.0, 0.8333, 0.1668], ["Ga", 1.0, 0.3333, 0.1668], ["N", 0.0, 0.5, 0.1805], ["N", 0.1667, 0.8333, 0.1805], ["N", 0.0, 0.0, 0.1805], ["N", 0.1667, 0.3333, 0.1805], ["N", 0.3333, 0.6667, 0.1805], ["N", 0.3333, 0.1667, 0.1805], ["N", 0.5, 0.5, 0.1805], ["N", 0.6667, 0.8333, 0.1805], ["N", 0.5, 0.0, 0.1805], ["N", 0.6667, 0.3333, 0.1805], ["N", 0.8333, 0.6667, 0.1805], ["N", 0.8333, 0.1667, 0.1805], ["Ga", 0.0, 0.5, 0.2223], ["Ga", 0.1667, 0.8333, 0.2223], ["Ga", 0.0, 0.0, 0.2223], ["Ga", 0.1667, 0.3333, 0.2223], ["Ga", 0.3333, 0.6667, 0.2223], ["Ga", 0.3333, 0.1667, 0.2223], ["Ga", 0.5, 0.5, 0.2223], ["Ga", 0.6667, 0.8333, 0.2223], ["Ga", 0.5, 0.0, 0.2223], ["Ga", 0.6667, 0.3333, 0.2223], ["Ga", 0.8333, 0.6667, 0.2223], ["Ga", 0.8333, 0.1667, 0.2223], ["N", 0.1667, 0.6667, 0.236], ["N", 0.3333, 1.0, 0.236], ["N", 0.1667, 0.1667, 0.236], ["N", 0.3333, 0.5, 0.236], ["N", 0.5, 0.8333, 0.236], ["N", 0.5, 0.3333, 0.236], ["N", 0.6667, 0.6667, 0.236], ["N", 0.8333, 1.0, 0.236], ["N", 0.6667, 0.1667, 0.236], ["N", 0.8333, 0.5, 0.236], ["N", 0.0, 0.8333, 0.236], ["N", 1.0, 0.3333, 0.236], ["H", 0.3333, 1.0, 0.2579], ["H", 0.1667, 0.1667, 0.2579], ["H", 0.3333, 0.5, 0.2579], ["H", 0.5, 0.8333, 0.2579], ["H", 0.6667, 0.6667, 0.2579], ["H", 0.6667, 0.1667, 0.2579], ["H", 0.8333, 0.5, 0.2579], ["H", 0.0, 0.8333, 0.2579], ["H", 1.0, 0.3333, 0.2579], ["O", 0.055, 0.9604, 0.8432], ["N", 0.0056, 0.5152, 0.96], ["O", 0.8111, 0.1821, 0.7612], ["O", 0.5694, 0.6373, 0.8467], ["N", 0.6658, 0.3225, 0.6442], ["O", 0.4593, 0.0137, 0.7592], ["O", 0.1741, 0.2795, 0.832], ["Al", 0.8358, 0.0075, 0.6523], ["Al", 0.5192, 0.4701, 0.8617], ["N", 0.6402, 0.1975, 0.8706], ["Al", 0.5084, 0.863, 0.9466], ["O", 0.3529, 0.9207, 0.8175], ["Al", 0.8334, 0.4865, 0.9502], ["O", 0.5956, 0.1638, 0.8058], ["O", 0.712, 0.392, 0.7285], ["N", 0.1573, 0.1785, 0.6879], ["Al", 0.8858, 0.4558, 0.7118], ["Y", 0.0642, 0.3346, 0.6826], ["O", 0.9861, 0.6836, 0.8748], ["Y", 0.6352, 0.8116, 0.8799], ["Al", 0.5813, 0.6767, 0.8092], ["Al", 0.0099, 0.8365, 0.7524], ["Al", 0.004, 0.2345, 0.8244], ["Al", 0.7165, 0.1973, 0.6636], ["O", 0.6813, 0.8564, 0.6406], ["Y", 0.1644, 0.1452, 0.7684], ["O", 0.3952, 0.7471, 0.8573], ["Y", 0.3528, 0.8511, 0.7304], ["O", 0.6542, 0.4893, 0.883], ["O", 0.1292, 0.7806, 0.7432], ["O", 0.5013, 0.4767, 0.6403], ["O", 0.5042, 0.8035, 0.6991], ["O", 0.2682, 0.6541, 0.7561], ["O", 0.173, 0.8539, 0.6366], ["Al", 0.1031, 0.6344, 0.7631], ["Y", 0.8598, 0.9832, 0.9321], ["Al", 0.5154, 0.1781, 0.9517], ["Al", 0.4229, 0.0612, 0.7923], ["Al", 0.4751, 0.8724, 0.8292], ["O", 0.7841, 0.0318, 0.8934], ["O", 0.1098, 0.5446, 0.845], ["O", 0.7969, 0.6268, 0.9603], ["Y", 0.343, 0.5078, 0.7519], ["N", 0.49, 0.3222, 0.839], ["N", 0.2075, 0.6262, 0.9083], ["Al", 0.7542, 0.1206, 0.8658], ["Al", 0.6677, 0.6769, 0.9413], ["N", 0.8307, 0.7809, 0.9109], ["Al", 0.7069, 0.7204, 0.73], ["N", 0.6684, 0.8417, 0.9568], ["N", 0.3492, 0.6925, 0.9589], ["O", 0.1578, 0.3195, 0.6398], ["O", 0.6952, 0.8748, 0.74], ["Al", 0.9824, 0.319, 0.7631], ["Y", 0.4807, 0.6134, 0.6739], ["Al", 0.3147, 0.3051, 0.7041], ["O", 0.3264, 0.9033, 0.6836], ["O", 0.2039, 0.3251, 0.9571], ["N", 0.8262, 0.4667, 0.9116], ["O", 0.3493, 0.4158, 0.8758], ["Y", 0.2979, 0.5142, 0.8391], ["N", 0.5233, 0.0239, 0.9605], ["O", 0.8249, 0.6431, 0.6399], ["Y", 0.1438, 0.6857, 0.6679], ["Al", 0.9807, 0.49, 0.8185], ["O", 0.847, 0.3156, 0.687], ["Al", 0.2049, 0.1714, 0.9457], ["O", 0.3364, 0.1614, 0.7941], ["O", 0.1898, 0.1257, 0.9082], ["O", 0.4867, 0.353, 0.6922], ["Al", 0.4713, 0.882, 0.6662], ["O", 0.0099, 0.3641, 0.8001], ["Al", 0.3255, 0.7848, 0.8892], ["O", 0.5162, 0.5285, 0.9586], ["Al", 0.1737, 0.6594, 0.9468], ["Al", 0.502, 0.3274, 0.6551], ["Al", 0.4531, 0.3507, 0.8014], ["O", 0.6482, 0.975, 0.8429], ["O", 0.7067, 0.7132, 0.6916], ["O", 0.9895, 0.5078, 0.639], ["O", 0.1258, 0.3122, 0.7522], ["O", 0.6734, 0.3324, 0.9633], ["O", 0.5434, 0.6564, 0.9114], ["Al", 0.8268, 0.6259, 0.8945], ["Al", 0.6885, 0.9485, 0.7052], ["O", 0.0527, 0.6451, 0.7985], ["Y", 0.1389, 0.8165, 0.8395], ["O", 0.1649, 0.8158, 0.9553], ["O", 0.9979, 0.0316, 0.6367], ["O", 0.3556, 0.2949, 0.7402], ["O", 0.4768, 0.004, 0.6382], ["Al", 0.3193, 0.9963, 0.6519], ["O", 0.9602, 0.4634, 0.7512], ["N", 0.3335, 0.1654, 0.6415], ["O", 0.62, 0.0422, 0.6837], ["O", 0.0508, 0.9117, 0.7873], ["O", 0.7987, 0.4118, 0.8217], ["O", 0.5728, 0.3823, 0.7735], ["O", 0.9179, 0.2506, 0.8539], ["O", 0.0774, 0.5268, 0.7009], ["O", 0.4943, 0.9018, 0.9065], ["Al", 0.1677, 0.168, 0.6499], ["O", 0.5518, 0.5631, 0.7352], ["O", 0.8175, 0.1535, 0.6391], ["O", 0.0086, 0.8625, 0.6837], ["N", 0.2905, 0.9333, 0.8809], ["O", 0.5112, 0.2029, 0.9145], ["O", 0.3583, 0.1792, 0.9618], ["O", 0.0544, 0.997, 0.7358], ["Al", 0.6612, 0.3383, 0.8965], ["Y", 0.7312, 0.33, 0.773], ["Al", 0.8526, 0.7176, 0.6759], ["Al", 0.8298, 0.4879, 0.6522], ["Al", 0.6315, 0.2773, 0.8358], ["Y", 0.2481, 0.1759, 0.8622], ["O", 0.9404, 0.0823, 0.8027], ["N", 0.423, 0.5043, 0.7985], ["Al", 0.0154, 0.0099, 0.6997], ["Y", 0.3447, 0.52, 0.9306], ["O", 0.876, 0.5734, 0.686], ["Y", 0.0105, 0.4918, 0.8873], ["Y", 0.0956, 0.8905, 0.9184], ["O", 0.7634, 0.8079, 0.8051], ["O", 0.5185, 0.7958, 0.8008], ["N", 0.3533, 0.7001, 0.648], ["O", 0.8426, 0.7119, 0.7451], ["Al", 0.9432, 0.9252, 0.813], ["Al", 0.5546, 0.4003, 0.7345], ["N", 0.8639, 0.0313, 0.6905], ["Al", 0.4767, 0.0558, 0.8918], ["O", 0.3029, 0.46, 0.7004], ["N", 0.0447, 0.0133, 0.9565], ["Y", 0.7167, 0.9762, 0.7818]]}, "structure_after_r2scan": {"lattice_angstrom": [[9.567, 5.524, 0.0], [-9.567, 5.524, 0.0], [0.0, 0.0, 46.725]], "sites_fractional": [["Ga", 0.999, 0.5016, 0.5996], ["Ga", 0.1627, 0.8331, 0.5979], ["Ga", 0.997, 0.0009, 0.5976], ["Ga", 0.1649, 0.3373, 0.6008], ["Ga", 0.3348, 0.6731, 0.6073], ["Ga", 0.3331, 0.1662, 0.5996], ["Ga", 0.497, 0.4979, 0.6011], ["Ga", 0.663, 0.8339, 0.6012], ["Ga", 0.4952, 0.9976, 0.599], ["Ga", 0.6621, 0.3274, 0.6017], ["Ga", 0.8283, 0.6662, 0.6005], ["Ga", 0.83, 0.1667, 0.5993], ["N", 0.1678, 0.6666, 0.5875], ["N", 0.3308, 0.0005, 0.5852], ["N", 0.1671, 0.1697, 0.5864], ["N", 0.3325, 0.505, 0.5887], ["N", 0.4967, 0.8318, 0.5874], ["N", 0.4999, 0.333, 0.5868], ["N", 0.6626, 0.6665, 0.5875], ["N", 0.8294, 0.0002, 0.5859], ["N", 0.6631, 0.1651, 0.5865], ["N", 0.8283, 0.4977, 0.5872], ["N", 0.9937, 0.8316, 0.5862], ["N", 0.9973, 0.3337, 0.5869], ["Ga", 0.1684, 0.6664, 0.5456], ["Ga", 0.3334, 0.0006, 0.5442], ["Ga", 0.1675, 0.1679, 0.5447], ["Ga", 0.3336, 0.502, 0.5463], ["Ga", 0.4987, 0.8319, 0.5457], ["Ga", 0.5005, 0.3337, 0.5451], ["Ga", 0.666, 0.6668, 0.5454], ["Ga", 0.8319, 0.9996, 0.5445], ["Ga", 0.666, 0.1668, 0.5448], ["Ga", 0.8324, 0.4994, 0.5452], ["Ga", 0.9988, 0.8326, 0.5445], ["Ga", 0.0, 0.3334, 0.5449], ["N", 0.0, 0.5, 0.5312], ["N", 0.1667, 0.8333, 0.5312], ["N", 0.0, 0.0, 0.5312], ["N", 0.1667, 0.3333, 0.5312], ["N", 0.3333, 0.6667, 0.5312], ["N", 0.3333, 0.1667, 0.5312], ["N", 0.5, 0.5, 0.5312], ["N", 0.6667, 0.8333, 0.5312], ["N", 0.5, 0.0, 0.5312], ["N", 0.6667, 0.3333, 0.5312], ["N", 0.8333, 0.6667, 0.5312], ["N", 0.8333, 0.1667, 0.5312], ["Ga", 0.0, 0.5, 0.4893], ["Ga", 0.1667, 0.8333, 0.4893], ["Ga", 0.0, 0.0, 0.4893], ["Ga", 0.1667, 0.3333, 0.4893], ["Ga", 0.3333, 0.6667, 0.4893], ["Ga", 0.3333, 0.1667, 0.4893], ["Ga", 0.5, 0.5, 0.4893], ["Ga", 0.6667, 0.8333, 0.4893], ["Ga", 0.5, 0.0, 0.4893], ["Ga", 0.6667, 0.3333, 0.4893], ["Ga", 0.8333, 0.6667, 0.4893], ["Ga", 0.8333, 0.1667, 0.4893], ["N", 0.1667, 0.6667, 0.4756], ["N", 0.3333, 1.0, 0.4756], ["N", 0.1667, 0.1667, 0.4756], ["N", 0.3333, 0.5, 0.4756], ["N", 0.5, 0.8333, 0.4756], ["N", 0.5, 0.3333, 0.4756], ["N", 0.6667, 0.6667, 0.4756], ["N", 0.8333, 1.0, 0.4756], ["N", 0.6667, 0.1667, 0.4756], ["N", 0.8333, 0.5, 0.4756], ["N", 0.0, 0.8333, 0.4756], ["N", 1.0, 0.3333, 0.4756], ["Ga", 0.1667, 0.6667, 0.4337], ["Ga", 0.3333, 1.0, 0.4337], ["Ga", 0.1667, 0.1667, 0.4337], ["Ga", 0.3333, 0.5, 0.4337], ["Ga", 0.5, 0.8333, 0.4337], ["Ga", 0.5, 0.3333, 0.4337], ["Ga", 0.6667, 0.6667, 0.4337], ["Ga", 0.8333, 1.0, 0.4337], ["Ga", 0.6667, 0.1667, 0.4337], ["Ga", 0.8333, 0.5, 0.4337], ["Ga", 0.0, 0.8333, 0.4337], ["Ga", 1.0, 0.3333, 0.4337], ["N", 0.0, 0.5, 0.42], ["N", 0.1667, 0.8333, 0.42], ["N", 0.0, 0.0, 0.42], ["N", 0.1667, 0.3333, 0.42], ["N", 0.3333, 0.6667, 0.42], ["N", 0.3333, 0.1667, 0.42], ["N", 0.5, 0.5, 0.42], ["N", 0.6667, 0.8333, 0.42], ["N", 0.5, 0.0, 0.42], ["N", 0.6667, 0.3333, 0.42], ["N", 0.8333, 0.6667, 0.42], ["N", 0.8333, 0.1667, 0.42], ["Ga", 0.0, 0.5, 0.3781], ["Ga", 0.1667, 0.8333, 0.3781], ["Ga", 0.0, 0.0, 0.3781], ["Ga", 0.1667, 0.3333, 0.3781], ["Ga", 0.3333, 0.6667, 0.3781], ["Ga", 0.3333, 0.1667, 0.3781], ["Ga", 0.5, 0.5, 0.3781], ["Ga", 0.6667, 0.8333, 0.3781], ["Ga", 0.5, 0.0, 0.3781], ["Ga", 0.6667, 0.3333, 0.3781], ["Ga", 0.8333, 0.6667, 0.3781], ["Ga", 0.8333, 0.1667, 0.3781], ["N", 0.1667, 0.6667, 0.3644], ["N", 0.3333, 1.0, 0.3644], ["N", 0.1667, 0.1667, 0.3644], ["N", 0.3333, 0.5, 0.3644], ["N", 0.5, 0.8333, 0.3644], ["N", 0.5, 0.3333, 0.3644], ["N", 0.6667, 0.6667, 0.3644], ["N", 0.8333, 1.0, 0.3644], ["N", 0.6667, 0.1667, 0.3644], ["N", 0.8333, 0.5, 0.3644], ["N", 0.0, 0.8333, 0.3644], ["N", 1.0, 0.3333, 0.3644], ["H", 0.3333, 1.0, 0.3426], ["H", 0.1667, 0.1667, 0.3426], ["H", 0.3333, 0.5, 0.3426], ["H", 0.5, 0.8333, 0.3426], ["H", 0.6667, 0.6667, 0.3426], ["H", 0.6667, 0.1667, 0.3426], ["H", 0.8333, 0.5, 0.3426], ["H", 0.0, 0.8333, 0.3426], ["H", 1.0, 0.3333, 0.3426], ["Ga", 0.0057, 0.5023, 0.9994], ["Ga", 0.1675, 0.8309, 0.9967], ["Ga", 0.0076, 0.9976, 0.9966], ["Ga", 0.1738, 0.3322, 0.9978], ["Ga", 0.3403, 0.6704, 0.999], ["Ga", 0.3356, 0.166, 0.0023], ["Ga", 0.5037, 0.5027, 0.9981], ["Ga", 0.6675, 0.8343, 0.9978], ["Ga", 0.5022, 0.9988, 1.0], ["Ga", 0.6696, 0.3346, 0.0036], ["Ga", 0.8309, 0.6632, 0.9997], ["Ga", 0.8353, 0.1668, 0.0074], ["N", 0.172, 0.6698, 0.0135], ["N", 0.3316, 0.9965, 0.0134], ["N", 0.1683, 0.1661, 0.0135], ["N", 0.3352, 0.4992, 0.0127], ["N", 0.5055, 0.8354, 0.0144], ["N", 0.5018, 0.336, 0.0141], ["N", 0.6681, 0.669, 0.0135], ["N", 0.8391, 0.9996, 0.0125], ["N", 0.669, 0.1673, 0.0157], ["N", 0.8369, 0.5006, 0.0146], ["N", 0.0011, 0.8297, 0.0121], ["N", 0.0069, 0.3333, 0.0129], ["Ga", 0.1683, 0.6685, 0.0548], ["Ga", 0.332, 0.9981, 0.0552], ["Ga", 0.1661, 0.1667, 0.0552], ["Ga", 0.3339, 0.5003, 0.0546], ["Ga", 0.5006, 0.8331, 0.0553], ["Ga", 0.4997, 0.3347, 0.0558], ["Ga", 0.6666, 0.6669, 0.0549], ["Ga", 0.8339, 0.9971, 0.0554], ["Ga", 0.6651, 0.1661, 0.057], ["Ga", 0.8346, 0.5013, 0.0559], ["Ga", 0.0008, 0.8327, 0.0544], ["Ga", 0.0035, 0.3358, 0.0557], ["N", 0.0, 0.5, 0.0693], ["N", 0.1667, 0.8333, 0.0693], ["N", 0.0, 0.0, 0.0693], ["N", 0.1667, 0.3333, 0.0693], ["N", 0.3333, 0.6667, 0.0693], ["N", 0.3333, 0.1667, 0.0693], ["N", 0.5, 0.5, 0.0693], ["N", 0.6667, 0.8333, 0.0693], ["N", 0.5, 0.0, 0.0693], ["N", 0.6667, 0.3333, 0.0693], ["N", 0.8333, 0.6667, 0.0693], ["N", 0.8333, 0.1667, 0.0693], ["Ga", 0.0, 0.5, 0.1112], ["Ga", 0.1667, 0.8333, 0.1112], ["Ga", 0.0, 0.0, 0.1112], ["Ga", 0.1667, 0.3333, 0.1112], ["Ga", 0.3333, 0.6667, 0.1112], ["Ga", 0.3333, 0.1667, 0.1112], ["Ga", 0.5, 0.5, 0.1112], ["Ga", 0.6667, 0.8333, 0.1112], ["Ga", 0.5, 0.0, 0.1112], ["Ga", 0.6667, 0.3333, 0.1112], ["Ga", 0.8333, 0.6667, 0.1112], ["Ga", 0.8333, 0.1667, 0.1112], ["N", 0.1667, 0.6667, 0.1249], ["N", 0.3333, 1.0, 0.1249], ["N", 0.1667, 0.1667, 0.1249], ["N", 0.3333, 0.5, 0.1249], ["N", 0.5, 0.8333, 0.1249], ["N", 0.5, 0.3333, 0.1249], ["N", 0.6667, 0.6667, 0.1249], ["N", 0.8333, 1.0, 0.1249], ["N", 0.6667, 0.1667, 0.1249], ["N", 0.8333, 0.5, 0.1249], ["N", 0.0, 0.8333, 0.1249], ["N", 1.0, 0.3333, 0.1249], ["Ga", 0.1667, 0.6667, 0.1668], ["Ga", 0.3333, 1.0, 0.1668], ["Ga", 0.1667, 0.1667, 0.1668], ["Ga", 0.3333, 0.5, 0.1668], ["Ga", 0.5, 0.8333, 0.1668], ["Ga", 0.5, 0.3333, 0.1668], ["Ga", 0.6667, 0.6667, 0.1668], ["Ga", 0.8333, 1.0, 0.1668], ["Ga", 0.6667, 0.1667, 0.1668], ["Ga", 0.8333, 0.5, 0.1668], ["Ga", 0.0, 0.8333, 0.1668], ["Ga", 1.0, 0.3333, 0.1668], ["N", 0.0, 0.5, 0.1805], ["N", 0.1667, 0.8333, 0.1805], ["N", 0.0, 0.0, 0.1805], ["N", 0.1667, 0.3333, 0.1805], ["N", 0.3333, 0.6667, 0.1805], ["N", 0.3333, 0.1667, 0.1805], ["N", 0.5, 0.5, 0.1805], ["N", 0.6667, 0.8333, 0.1805], ["N", 0.5, 0.0, 0.1805], ["N", 0.6667, 0.3333, 0.1805], ["N", 0.8333, 0.6667, 0.1805], ["N", 0.8333, 0.1667, 0.1805], ["Ga", 0.0, 0.5, 0.2223], ["Ga", 0.1667, 0.8333, 0.2223], ["Ga", 0.0, 0.0, 0.2223], ["Ga", 0.1667, 0.3333, 0.2223], ["Ga", 0.3333, 0.6667, 0.2223], ["Ga", 0.3333, 0.1667, 0.2223], ["Ga", 0.5, 0.5, 0.2223], ["Ga", 0.6667, 0.8333, 0.2223], ["Ga", 0.5, 0.0, 0.2223], ["Ga", 0.6667, 0.3333, 0.2223], ["Ga", 0.8333, 0.6667, 0.2223], ["Ga", 0.8333, 0.1667, 0.2223], ["N", 0.1667, 0.6667, 0.236], ["N", 0.3333, 1.0, 0.236], ["N", 0.1667, 0.1667, 0.236], ["N", 0.3333, 0.5, 0.236], ["N", 0.5, 0.8333, 0.236], ["N", 0.5, 0.3333, 0.236], ["N", 0.6667, 0.6667, 0.236], ["N", 0.8333, 1.0, 0.236], ["N", 0.6667, 0.1667, 0.236], ["N", 0.8333, 0.5, 0.236], ["N", 0.0, 0.8333, 0.236], ["N", 1.0, 0.3333, 0.236], ["H", 0.3333, 1.0, 0.2579], ["H", 0.1667, 0.1667, 0.2579], ["H", 0.3333, 0.5, 0.2579], ["H", 0.5, 0.8333, 0.2579], ["H", 0.6667, 0.6667, 0.2579], ["H", 0.6667, 0.1667, 0.2579], ["H", 0.8333, 0.5, 0.2579], ["H", 0.0, 0.8333, 0.2579], ["H", 1.0, 0.3333, 0.2579], ["O", 0.0462, 0.95, 0.8435], ["N", 0.9995, 0.5086, 0.9598], ["O", 0.8018, 0.1719, 0.7622], ["O", 0.5582, 0.6275, 0.8467], ["N", 0.6615, 0.3187, 0.6444], ["O", 0.4443, 0.0079, 0.7591], ["O", 0.1642, 0.2714, 0.8333], ["Al", 0.8324, 0.0045, 0.6526], ["Al", 0.51, 0.4617, 0.8621], ["N", 0.631, 0.1885, 0.8708], ["Al", 0.5032, 0.8578, 0.9464], ["O", 0.3427, 0.9106, 0.8174], ["Al", 0.8268, 0.4805, 0.9502], ["O", 0.5829, 0.1552, 0.806], ["O", 0.7043, 0.3865, 0.7292], ["N", 0.1512, 0.1723, 0.6884], ["Al", 0.8778, 0.4505, 0.7122], ["Y", 0.0608, 0.3323, 0.6834], ["O", 0.9807, 0.6788, 0.8762], ["Y", 0.6275, 0.8034, 0.8794], ["Al", 0.5714, 0.6658, 0.8092], ["Al", 0.0009, 0.829, 0.7525], ["Al", 0.995, 0.2252, 0.8247], ["Al", 0.7129, 0.1936, 0.664], ["O", 0.6799, 0.8536, 0.6405], ["Y", 0.1552, 0.1381, 0.7686], ["O", 0.3864, 0.7391, 0.8572], ["Y", 0.3432, 0.8442, 0.7308], ["O", 0.6461, 0.4825, 0.8831], ["O", 0.1188, 0.7718, 0.7434], ["O", 0.4978, 0.4738, 0.6406], ["O", 0.4963, 0.7986, 0.6991], ["O", 0.2598, 0.6473, 0.7564], ["O", 0.1678, 0.8523, 0.6366], ["Al", 0.0939, 0.6259, 0.7632], ["Y", 0.8537, 0.9742, 0.9313], ["Al", 0.5094, 0.1728, 0.9515], ["Al", 0.4104, 0.0528, 0.7927], ["Al", 0.4657, 0.8627, 0.8289], ["O", 0.777, 0.0236, 0.8928], ["O", 0.1, 0.5385, 0.8454], ["O", 0.7909, 0.6207, 0.9606], ["Y", 0.3336, 0.5003, 0.7523], ["N", 0.4803, 0.3132, 0.8396], ["N", 0.1999, 0.6195, 0.9085], ["Al", 0.7447, 0.1117, 0.8653], ["Al", 0.6624, 0.672, 0.9412], ["N", 0.8219, 0.7721, 0.9111], ["Al", 0.6976, 0.7138, 0.7302], ["N", 0.6633, 0.837, 0.9569], ["N", 0.3441, 0.6874, 0.9588], ["O", 0.155, 0.3176, 0.6402], ["O", 0.6853, 0.8678, 0.74], ["Al", 0.9729, 0.3098, 0.7634], ["Y", 0.4714, 0.6081, 0.674], ["Al", 0.3089, 0.2988, 0.7046], ["O", 0.3199, 0.9005, 0.6838], ["O", 0.2006, 0.3198, 0.9574], ["N", 0.8178, 0.4586, 0.9118], ["O", 0.3415, 0.4087, 0.8768], ["Y", 0.2887, 0.5056, 0.8395], ["N", 0.5185, 0.019, 0.9604], ["O", 0.821, 0.6406, 0.6401], ["Y", 0.1351, 0.6839, 0.6684], ["Al", 0.9713, 0.4802, 0.8186], ["O", 0.8412, 0.3098, 0.6879], ["Al", 0.1979, 0.1643, 0.9457], ["O", 0.324, 0.1529, 0.795], ["O", 0.1805, 0.1171, 0.9083], ["O", 0.4804, 0.3467, 0.6926], ["Al", 0.4642, 0.8786, 0.6666], ["O", 0.0026, 0.3554, 0.8004], ["Al", 0.3179, 0.7774, 0.889], ["O", 0.5117, 0.5247, 0.9589], ["Al", 0.1681, 0.6532, 0.9467], ["Al", 0.4979, 0.3248, 0.6555], ["Al", 0.4429, 0.3416, 0.802], ["O", 0.6392, 0.9669, 0.8424], ["O", 0.6962, 0.7045, 0.6918], ["O", 0.9849, 0.5057, 0.6393], ["O", 0.117, 0.3053, 0.7521], ["O", 0.6675, 0.3265, 0.9635], ["O", 0.5371, 0.6521, 0.9117], ["Al", 0.8182, 0.6172, 0.8948], ["Al", 0.6817, 0.9434, 0.7053], ["O", 0.0433, 0.6349, 0.7985], ["Y", 0.1294, 0.8057, 0.8393], ["O", 0.1589, 0.8094, 0.9553], ["O", 0.9948, 0.0302, 0.6369], ["O", 0.3484, 0.2888, 0.7407], ["O", 0.4704, 0.9996, 0.6384], ["Al", 0.314, 0.9936, 0.652], ["O", 0.9514, 0.4541, 0.7513], ["N", 0.3296, 0.1636, 0.6417], ["O", 0.6144, 0.0378, 0.6838], ["O", 0.0429, 0.9019, 0.7875], ["O", 0.7895, 0.4023, 0.8219], ["O", 0.5638, 0.3741, 0.7742], ["O", 0.9082, 0.2431, 0.8539], ["O", 0.0714, 0.5253, 0.7011], ["O", 0.4868, 0.8947, 0.9064], ["Al", 0.1633, 0.1654, 0.6504], ["O", 0.5436, 0.5568, 0.7361], ["O", 0.8132, 0.1502, 0.6394], ["O", 0.0008, 0.8549, 0.6844], ["N", 0.2819, 0.9256, 0.8811], ["O", 0.5025, 0.1961, 0.9145], ["O", 0.3519, 0.1731, 0.9618], ["O", 0.0445, 0.9899, 0.7363], ["Al", 0.6529, 0.3308, 0.8963], ["Y", 0.7203, 0.3188, 0.7732], ["Al", 0.8439, 0.7121, 0.6764], ["Al", 0.8246, 0.4851, 0.6523], ["Al", 0.6218, 0.2684, 0.836], ["Y", 0.241, 0.1681, 0.8622], ["O", 0.9336, 0.0731, 0.8031], ["N", 0.4115, 0.4934, 0.799], ["Al", 0.0081, 0.0036, 0.7], ["Y", 0.3397, 0.5131, 0.9301], ["O", 0.866, 0.5668, 0.6864], ["Y", 0.0026, 0.4831, 0.8876], ["Y", 0.0902, 0.8821, 0.9175], ["O", 0.7543, 0.7977, 0.8057], ["O", 0.5096, 0.7856, 0.8007], ["N", 0.3477, 0.6975, 0.6481], ["O", 0.8332, 0.706, 0.7453], ["Al", 0.9349, 0.915, 0.8132], ["Al", 0.5472, 0.3947, 0.7355], ["N", 0.8574, 0.0247, 0.6908], ["Al", 0.4684, 0.0483, 0.892], ["O", 0.2962, 0.4536, 0.7008], ["N", 0.0375, 0.0083, 0.9568], ["Y", 0.7099, 0.9656, 0.7825]]}, "definitions": "The barrier for holes is the channel's valence edge less the insulator's, and that for electrons is the insulator's conduction edge less the channel's. By our own rule, the glass's valence edge passes over one filled level for every 20 anions, which in oxides usually puts it 0.2 to 0.7 eV under the highest, and with nitrogen can put it further. Its conduction edge passes over up to as many empty levels that are spread over fewer than ten atoms.", "run_times": ["r²SCAN and HSE06 on the channel's crystal (4 atoms): 11 s on 16 vCPUs (Intel Xeon).", "melt, quench and vibrations of the glass with PET-MAD, 6 runs (118 atoms): 1,115 to 1,264 s each on 4 vCPUs (Intel Xeon).", "r²SCAN relaxation of the glass in the DFT code, 6 runs (118 atoms): 129 to 328 s each on 16 vCPUs (AMD EPYC, Intel Xeon).", "levels of the glass in the DFT code, once with HSE06 and twice with dielectric-dependent PBE0, 6 runs (118 atoms): 166 to 237 s each on 16 vCPUs (AMD EPYC).", "melt and quench of the insulator on the channel with PET-MAD, 10 runs (301 atoms): 1,020 to 1,540 s each on 16 vCPUs (AMD EPYC, Intel Xeon).", "r²SCAN relaxation of the stack in the DFT code, 10 runs (391 atoms): 407 to 665 s each on 16 vCPUs (AMD EPYC)."]}